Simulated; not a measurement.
{"formula": "K3Cr2P3S12", "space_group": "P2_1/c", "property": "a calculation that gave no result", "of": "the gap in a hybrid made for molecules, with unscreened exchange at long range", "method": {"name": "a long-range corrected hybrid, starting from the crystal as relaxed in r²SCAN+rVV10", "program": "dft", "settings": {"hybrid": "LC-wPBE"}, "in_general": "CAM-B3LYP (Yanai et al., 2004) and LC-ωPBE (Vydrov and Scuseria, 2006) lack a crystal's screening. Spin–orbit coupling and zero-point motion are left out. Allowing for those, in our tests CAM-B3LYP's gaps were 1 to 3 eV too wide in semiconductors and main-group oxides, and LC-ωPBE's 4 to 5, reaching 5 and 7 with partly filled d shells. CAM-B3LYP was within about 1 eV in alkali halides and alkaline-earth fluorides. The DFT code gives the levels and the moments. Our own scripts find the band edges, taking levels between the k-mesh's points from a like hybrid of shorter range."}, "notes": ["Its times may leave out other runs that it had begun."], "structure": {"cell": {"a": 9.711, "b": 11.987, "c": 19.288, "beta": 113.69}, "sites": [["K", "4e", 0.1938, 0.1324, 0.1998], ["K", "4e", 0.2786, 0.0723, 0.5455], ["K", "4e", 0.2996, 0.0742, 0.8813], ["Cr", "4e", 0.2394, 0.7249, 0.7911], ["Cr", "4e", 0.2261, 0.7169, 0.6028], ["P", "4e", 0.0268, 0.1801, 0.3522], ["P", "4e", 0.2471, 0.7444, 0.4491], ["P", "4e", 0.4867, 0.6216, 0.7468], ["S", "4e", 0.0621, 0.6553, 0.6667], ["S", "4e", 0.0571, 0.6262, 0.0719], ["S", "4e", 0.0845, 0.6117, 0.2527], ["S", "4e", 0.1156, 0.6492, 0.8669], ["S", "4e", 0.1202, 0.6299, 0.477], ["S", "4e", 0.2476, 0.1714, 0.3877], ["S", "4e", 0.2915, 0.1142, 0.7114], ["S", "4e", 0.3918, 0.6797, 0.4061], ["S", "4e", 0.3827, 0.553, 0.6405], ["S", "4e", 0.3741, 0.684, 0.0507], ["S", "4e", 0.3973, 0.7147, 0.2272], ["S", "4e", 0.3935, 0.5593, 0.8171]], "relaxed_in": "r²SCAN+rVV10", "starting_structure": "a measured one from the Crystallography Open Database"}, "notes_on_the_results": {"notes": ["It was stopped before it finished."]}, "run_times": {"this_calculation": ["LC-ωPBE single point, 2 runs (80 atoms, 4 k-points, spin-polarised): 27 to 52 min each on 32 vCPUs.", "The DFT code, double-range-separated hybrid single point with band energies, unfinished, 2 runs (80 atoms, 4 k-points, bands at 2 k-points, spin-polarised): 10 to 15 h each on 32 vCPUs (Intel Xeon).", "PBEsol+U single point (80 atoms, 2 k-points, spin-polarised): 15 s on 16 vCPUs (AMD EPYC).", "Together these used 843 vCPU-hours."]}}